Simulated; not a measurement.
{"formula": "HgInS", "space_group": "C2/m", "property": "refractive index and optical absorption", "method": {"name": "r²SCAN+rVV10 by independent particles, moved to HSE06's gap, without excitons, local fields, phonons or spin–orbit coupling", "program": "dft", "known_error": "In our tests on 54 crystals with direct gaps over 1.2 eV, it missed the refractive index measured below the gap by 3% on average, while Abbe numbers were about a quarter too high, and absorption near the edge was often only half the measured."}, "notes": ["If p, d or f levels of Hg form a band edge, spin–orbit coupling mixes them, which can shrink the spread between polarisations.", "The onsets share the error of HSE06's gap. In our tests on 150 semiconductors to which it gave 1 to 4 eV, HSE06 missed the measured gap by 0.3 eV on average, and was up to about 1 eV too narrow in ionic ones.", "Coordinates of k are in the reciprocal axes of the conventional cell.", "The remaining notes are on the crystal's structure and ground state.", "Without spin–orbit coupling, a narrow gap in r²SCAN+rVV10 of a compound of Sb, Te, Hg or Tl can be too wide as well as too narrow."], "caution": "Some of these results are doubtful; see the notes after them.", "structure": {"cell": {"a": 11.023, "b": 3.853, "c": 8.397, "beta": 111.39}, "sites": [["Hg", "4i", 0.1252, 0, 0.4401], ["In", "4i", 0.1028, 0, 0.9429], ["S", "4i", 0.3283, 0, 0.1978]], "relaxed_in": "r²SCAN+rVV10", "starting_structure": "a calculated one from the Alexandria database"}, "values": {"refractive_index_at_long_wavelengths": 3.06, "electronic_permittivity": 9.39, "refractive_index_at_589_nm": 3.92, "refractive_index_at_589_nm_by_polarisation": {"along b": 3.27, "at 8° from c": 3.9, "nearly perpendicular to the bc plane": 4.55}, "birefringence_at_long_wavelengths": 0.508, "birefringence_at_589_nm": 1.279, "abbe_number": null, "onset_of_direct_absorption_at_1_per_μm_eV": 1.8, "onset_above_band_gap_eV": 0.65, "onset_of_direct_absorption_at_10_per_μm_eV": 1.97, "direct_absorption_at_589_nm_per_μm": 15, "efficiency_of_an_ideal_solar_cell_0.5_μm_thick_by_direct_absorption_percent": 15.1}, "ground_state": {"method": "r²SCAN+rVV10", "program": "dft", "energy_above_hull_meV_per_atom": 82, "magnetic_order": "none"}, "notes_on_the_results": {"notes": ["Every transition is moved up by 0.09 eV, which makes the least direct gap 1.80 eV, as in HSE06. The band gap in HSE06 is 1.15 eV, and without phonons nothing is absorbed between the two.", "The transition across r²SCAN+rVV10's least direct gap, at the zone-boundary point k = (0, 0, 0.5), is allowed: its Kane energy 2|p|²/m is 6.73 eV, as a mean over polarisations.", "Some polarisation reaches 1 per μm at 1.80 eV, and at 2.17 eV all of them do, a spread of 0.38 eV. The first polarisation lies at 41° from a and the last along b, 90° apart.", "Up to 9 eV, the mean ε₂, smoothed by 0.1 eV, has a peak of 12 at 3.2 eV.", "Light of 589 nm lies above the direct gap, so the index there is the real part of a complex one, which we haven't tested and which can change fast with the wavelength. The mean index doesn't rise from 656 nm to 486, where it is 3.98 and 3.65, so it has no Abbe number.", "Sunlight (AM1.5G) offers 42.5 mA/cm² above the band gap of 1.15 eV, of which a film 500 nm thick on a mirror, with no reflection at its front, absorbs 19.6 by direct transitions. With only the radiative loss of a perfect absorber with that gap, a film's efficiency would be 15.1%. With so indirect a gap a real film also absorbs with a phonon's help, as silicon does, and could be far more efficient.", "Spin–orbit coupling, which is left out, narrows the least direct gap by 0.10 eV, and may move the onsets by as much."]}, "run_times": {"this_property": ["HSE06 single point with band energies (6 atoms, 135 k-points, bands at 10 k-points): 48 s on 16 vCPUs (Intel Xeon).", "r²SCAN+rVV10 single point with independent-particle optics (6 atoms, 120 k-points, 60-point k-mesh for the optics, 70 bands, k·p interpolation between the k-points): 63 s on 4 vCPUs (Intel Xeon).", "r²SCAN+rVV10 single point with independent-particle optics (6 atoms, 120 k-points, 1 k-point for the optics, 12 empty bands): 32 s on 4 vCPUs (Intel Xeon).", "Together these used 19 vCPU-minutes."]}}